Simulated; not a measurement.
{"formula": "MnGe", "space_group": "P2_13", "property": "pair of antisites", "of": {"defect": "Ge and Mn on each other's sites", "charge": 0}, "method": {"name": "r²SCAN supercell, relaxed in a fixed cell", "program": "dft", "known_error": "It wasn't checked against measurement; in seven tests a larger cell changed it by up to 0.34 eV, and may change it by more where the two atoms aren't neighbours or leave their sites."}, "notes": ["Two nearby atoms of unlike elements, from among Ge and Mn, were exchanged in an antiferromagnetic supercell of 64 atoms that repeats every 9.7 Å, and all atoms were relaxed in the fixed cell.", "The remaining notes are on the crystal's structure and ground state.", "A real form can lie above another if it is made at high pressure or temperature. DFT can also misrank two forms, as r²SCAN puts rutile above anatase, and hcp Co above bcc.", "A non-collinear magnetic order, of which none was calculated, may be lower.", "r²SCAN can give a metal moments that are too large, or that the real one lacks, and can choose the wrong order.", "r²SCAN's large moments on Mn made several metals' volumes over 5% too large in our tests."], "caution": "The crystal's structure or ground state is in some doubt; see the notes after the results.", "structure": {"cell": {"a": 4.855}, "sites": [["Mn", "4a", 0.3619, 0.3619, 0.3619], ["Ge", "4a", 0.6558, 0.6558, 0.6558]], "relaxed_in": "r²SCAN", "starting_structure": "a calculated one from the Materials Project"}, "values": {"energy_to_exchange_two_nearby_atoms_eV": 1.64}, "ground_state": {"method": "r²SCAN", "program": "dft", "energy_above_hull_meV_per_atom": 88, "magnetic_order": "antiferromagnetic"}, "notes_on_the_results": {"notes": ["The cheapest pair is Ge–Mn (2.49 Å), whose exchange takes 1.64 eV.", "The mean distance to the atoms that were nearest to each site goes from 2.61 to 2.72 Å with Mn on Ge's site (6 Mn and 1 Ge, which end at 2.58 to 2.80 Å) and from 2.60 to 2.69 Å with Ge on Mn's site (6 Ge and 1 Mn, which end at 2.58 to 2.73 Å).", "The exchanged atoms' moments: Mn +3.7 μB, against −3.2 on its own site. Each is counted in a sphere whose size follows the atom's shortest bond, so part of a change can come from that. It has a net moment of 7.11 μB.", "A learned potential (PET-OMat) gave DFT its first guesses, and found no other low minimum by pushing the atoms around this pair, leaving aside any in which it goes back. Also relaxed: Ge–Mn (2.52 Å), 0.02 eV higher; Ge–Mn (2.57 Å), 0.06 eV higher; Ge–Mn (2.53 Å), 0.07 eV higher; another Ge–Mn (2.53 Å), 0.16 eV higher; Ge–Mn (2.58 Å), 0.17 eV higher; Ge–Mn (2.56 Å), 0.19 eV higher; Ge–Mn (2.45 Å), 0.24 eV higher; Ge–Mn (2.69 Å), 0.42 eV higher; Ge–Mn (2.70 Å), 0.47 eV higher; Ge–Mn (2.71 Å), 0.48 eV higher; Ge–Mn (2.72 Å), 0.54 eV higher; another Ge–Mn (2.72 Å), 0.65 eV higher; and 1 more. Part of that comparison is only on the relaxation's coarser k-points.", "The remaining notes are on the crystal's structure and ground state.", "Another structure of this formula, one built by analogy with a form of NiGe, in space group P6_3/mmc, lies 57 meV per atom below the crystal.", "In its magnetic order, a distortion strains the crystal by up to 1.0% and shifts atoms by up to 0.04 Å, which is averaged out in the structure that is given."]}, "run_times": {"this_property": ["The learned potential PET-OMat, relaxations of a supercell with an antisite pair (64 atoms, 14 defect positions): 48 s on 16 vCPUs (AMD EPYC).", "r²SCAN relaxation in a fixed cell, 20 runs (64 atoms, 16 k-points, spin-polarised): from 2.4 min (5 steps) to 4.9 min (8 steps) on 16 vCPUs (AMD EPYC), summing to 67 min.", "r²SCAN single point, 19 runs (spin-polarised): from 50 s (16 atoms, 576 k-points) to 16 min (64 atoms, 144 k-points) on 16 vCPUs (AMD EPYC), summing to 71 min.", "r²SCAN single point (16 atoms, 64 k-points, spin-polarised): 27 s on 4 vCPUs (AMD EPYC).", "Together these used 37 vCPU-hours.", "Its runs, timed or not, include those on the perfect crystal."]}}